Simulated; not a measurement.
{"material": "Bi on c-BN(110)", "family": "contacts to nitride semiconductors", "design": {"semiconductor": "c-BN", "face": "(110)", "contact": "Bi"}, "name": "Bi on c-BN(110)", "semiconductor": "c-BN", "semiconductor_face": "(110)", "contact": "Bi", "contact_structure": "arsenic type", "contact_space_group": "R-3m", "spin": "none, so any magnetic order is left out", "terminating_element": null, "segregated_element": null, "method": "Periodic cells of alternating semiconductor and contact, each with two interfaces and its own orientation of the contact, which takes the strain. The learned potential PET-MAD chose each cell's endings and arrangement. Our DFT code then relaxed all but the semiconductor's middle in r²SCAN (PAW, 480 eV). A barrier joins r²SCAN's Fermi level to the bulk's HSE06 band edges through the electrostatic potential in that middle, with spin–orbit coupling in the valence edge. It and the interface energy are means of the cell's two interfaces. The interface energy is against the bulk semiconductor and the strained contact, whose strain energy is the learned potential's, at the chemical potentials given, which are in the middle of any range that is left free, and against the pure element for any added atoms. That with no reservoir has each cell at the potentials that favour it least, of those that the two crystals allow. A relaxation has settled once its forces are under 0.12 eV/Å and the next step promises under 0.03 eV, or once they are under 0.35 eV/Å and two steps have gained under 0.03 eV.", "check_against_measurements": {"summary": "This method failed its comparison with measurements on such contacts. Against published electron barriers of 13 contacts on GaN and AlN, it was 1.16 eV off (root mean square), though studies of n-type and p-type layers differ by more than that among themselves. Within one study, the difference between two contacts was 1.00 eV off, which is worse than the 0.42 eV of predicting none. AlGaN₂, BN, most compounds and interface energies are unchecked. That comparison came before the search was made to favour stoichiometric faces, and a rerun of most of its cases was still worse than predicting none. The calculated gaps of GaN and AlN are 3.15 and 5.61 eV, against a measured 3.43 (Liu et al., MRS Proceedings) and 6.02 (Physical Review B 82, 075208, 2010). So these values are this method's, and aren't known to be a real contact's.", "properties": {}}, "notes": ["every interface is clean and at 0 K; the search lets the outer 3 to 4 Å of each crystal mix, which for a reactive metal can take up most or all of the contact, as that may be only 11 Å thick", "the search is short and can miss the lowest arrangement, and the barriers have no image lowering or band bending", "the k-mesh is shifted to leave out the zone's centre, so states at a band's very edge aren't sampled; a negative barrier means that the Fermi level lies in the band, and its size is rough", "VASP supplied the band edges' small steps from the k-mesh to the true extrema, and the spin–orbit shift", "in choosing the cells, any more or less N than a stoichiometric face has was priced at whichever end of the semiconductor's range of chemical potentials favours it least"], "caution": "Some of these results are doubtful; see the notes after them.", "electron_barrier_eV": 2.11, "hole_barrier_eV": 3.67, "hse06_band_gap_eV": 5.78, "interface_energy_J_per_m2": 3.2, "interface_energy_with_no_reservoir_J_per_m2": 3.2, "values_are": "means over the cells", "cells_without_a_result": 0, "barrier_standard_error_eV": 0.19, "barrier_standard_error_is": "from the 0.27 eV by which such a contact's cells usually scatter", "chemical_potentials_against_the_elements_eV": {"B": -1.32, "N": -1.32, "Bi": 0.0}, "cells": [{"contact_face": "(02-21)", "contact_strains_percent": [3.2, -5.8], "area_angstrom2": 36.9, "formula": "B60Bi12N60", "electron_barrier_eV": 2.02, "hole_barrier_eV": 3.76, "interface_energy_J_per_m2": 3.09, "k_mesh": [6, 4, 1], "largest_force_eV_per_angstrom": 0.101, "relaxation_settled": true, "thickest_mixed_layer_angstrom": 0.0, "contact_atoms": 12, "contact_atoms_over_3.6_angstrom_from_the_semiconductors": 10, "structure_from_the_learned_potential": {"lattice_angstrom": [[2.555, 3.613, 0.0], [-7.665, 3.613, 0.0], [0.933, 0.366, 33.916]], "species": ["Bi", "Bi", "Bi", "N", "N", "N", "N", "B", "B", "B", "B", "B", "B", "N", "B", "B", "N", "N", "N", "N", "N", "N", "N", "B", "B", "B", "B", "N", "B", "B", "N", "B", "N", "B", "N", "N", "N", "N", "N", "B", "B", "B", "B", "N", "N", "N", "N", "B", "B", "B", "B", "N", "N", "N", "N", "B", "B", "B", "B", "N", "N", "N", "N", "B", "B", "B", "B", "N", "N", "N", "N", "B", "B", "B", "B", "N", "N", "N", "N", "B", "B", "B", "B", "N", "N", "N", "N", "B", "B", "B", "B", "N", "N", "B", "N", "B", "N", "B", "B", "B", "B", "B", "B", "N", "N", "N", "N", "N", "N", "N", "B", "N", "B", "B", "B", "B", "B", "B", "B", "N", "N", "N", "N", "Bi", "Bi", "Bi", "Bi", "Bi", "Bi", "Bi", "Bi", "Bi"], "cartesian_positions_angstrom": [[-0.744, 2.679, -12.758], [-4.22, 2.964, -11.704], [-4.53, 5.896, -11.011], [-1.281, 4.446, -8.304], [-1.278, 0.83, -8.305], [-3.836, 4.443, -8.305], [-6.384, 4.446, -8.3], [-0.003, 0.167, -8.088], [-5.114, 3.782, -8.071], [-2.553, 3.785, -8.072], [-0.002, 3.789, -8.072], [-1.279, 1.792, -7.063], [-3.832, 1.795, -7.058], [-5.112, 6.293, -7.053], [1.278, 1.798, -7.058], [-3.837, 5.411, -7.054], [-0.004, 2.672, -7.059], [-2.555, 2.676, -7.054], [-5.112, 2.675, -7.058], [-1.279, 0.892, -5.747], [-1.277, 4.508, -5.744], [-6.386, 4.51, -5.745], [-3.833, 4.51, -5.745], [0.002, -0.001, -5.725], [-0.0, 3.606, -5.723], [-2.553, 3.611, -5.721], [-5.109, 3.608, -5.722], [-0.001, 2.701, -4.472], [-3.83, 1.803, -4.465], [-1.279, 1.8, -4.467], [-2.554, 2.706, -4.474], [1.28, 1.803, -4.465], [-5.109, 6.32, -4.474], [-3.832, 5.416, -4.464], [-5.11, 2.704, -4.472], [-3.832, 4.517, -3.194], [-1.278, 4.517, -3.194], [-6.387, 4.517, -3.194], [-1.278, 0.903, -3.194], [-5.11, 3.613, -3.194], [-2.555, 3.613, -3.194], [-7.665, 3.613, -3.194], [0.0, 3.613, -3.194], [-5.11, 2.71, -1.916], [-2.555, 2.71, -1.916], [-5.11, 6.323, -1.916], [0.0, 2.71, -1.916], [-3.832, 5.42, -1.916], [-3.832, 1.807, -1.916], [-6.387, 5.42, -1.916], [-1.278, 1.807, -1.916], [-3.832, 4.517, -0.639], [-1.278, 4.517, -0.639], [-6.387, 4.517, -0.639], [-1.278, 0.903, -0.639], [-5.11, 3.613, -0.639], [-2.555, 3.613, -0.639], [-7.665, 3.613, -0.639], [0.0, 3.613, -0.639], [-5.11, 2.71, 0.639], [-2.555, 2.71, 0.639], [-5.11, 6.323, 0.639], [0.0, 2.71, 0.639], [-3.832, 5.42, 0.639], [-1.278, 5.42, 0.639], [-6.387, 5.42, 0.639], [-1.278, 1.807, 0.639], [-3.832, 4.517, 1.916], [-1.278, 4.517, 1.916], [-6.387, 4.517, 1.916], [-1.278, 0.903, 1.916], [-5.11, 3.613, 1.916], [-2.555, 3.613, 1.916], [-7.665, 3.613, 1.916], [0.0, 3.613, 1.916], [-5.11, 2.71, 3.194], [-2.555, 2.71, 3.194], [-5.11, 6.323, 3.194], [0.0, 2.71, 3.194], [-3.832, 5.42, 3.194], [-1.278, 5.42, 3.194], [-6.387, 5.42, 3.194], [-1.278, 1.807, 3.194], [-3.835, 4.516, 4.468], [-6.39, 4.514, 4.469], [-1.28, 0.902, 4.467], [-1.28, 4.513, 4.467], [-0.001, 3.614, 4.461], [-2.558, 3.613, 4.461], [-0.003, -0.0, 4.462], [-5.111, 3.612, 4.464], [-5.113, 6.319, 5.744], [-2.556, 2.705, 5.742], [-3.835, 5.417, 5.74], [-0.002, 2.707, 5.743], [1.276, 1.804, 5.74], [-5.112, 2.704, 5.746], [-1.278, 1.805, 5.737], [-3.832, 1.803, 5.738], [-2.555, 3.612, 6.991], [-5.111, 3.613, 6.994], [-0.001, 3.614, 6.991], [-0.002, -0.001, 6.995], [-3.834, 4.512, 7.02], [-6.39, 4.512, 7.019], [-1.279, 4.512, 7.017], [-1.279, 0.899, 7.015], [-0.001, 2.679, 8.324], [-5.112, 2.682, 8.324], [-5.11, 6.292, 8.329], [-3.833, 5.415, 8.332], [-2.556, 2.68, 8.325], [1.278, 1.801, 8.333], [-1.278, 1.802, 8.329], [-3.835, 1.803, 8.329], [-0.002, 3.79, 9.338], [-2.557, 3.787, 9.34], [-0.004, 0.175, 9.346], [-5.114, 3.783, 9.358], [-3.832, 4.448, 9.573], [-1.281, 0.835, 9.563], [-6.392, 4.449, 9.573], [-1.28, 4.445, 9.568], [-5.128, 2.431, 12.421], [-5.424, 5.371, 13.151], [-1.239, 2.061, 14.139], [-1.487, 4.941, 15.057], [-4.934, 5.272, 16.173], [-0.178, 1.027, 16.819], [-0.906, 4.12, 18.524], [-3.799, 3.485, 19.192], [-7.233, 3.786, 20.248]]}, "structure_relaxed_in_r2scan": {"lattice_angstrom": [[2.555, 3.613, 0.0], [-7.665, 3.613, 0.0], [1.031, 0.315, 33.938]], "species": ["Bi", "Bi", "Bi", "N", "N", "N", "N", "B", "B", "B", "B", "B", "B", "N", "B", "B", "N", "N", "N", "N", "N", "N", "N", "B", "B", "B", "B", "N", "B", "B", "N", "B", "N", "B", "N", "N", "N", "N", "N", "B", "B", "B", "B", "N", "N", "N", "N", "B", "B", "B", "B", "N", "N", "N", "N", "B", "B", "B", "B", "N", "N", "N", "N", "B", "B", "B", "B", "N", "N", "N", "N", "B", "B", "B", "B", "N", "N", "N", "N", "B", "B", "B", "B", "N", "N", "N", "N", "B", "B", "B", "B", "N", "N", "B", "N", "B", "N", "B", "B", "B", "B", "B", "B", "N", "N", "N", "N", "N", "N", "N", "B", "N", "B", "B", "B", "B", "B", "B", "B", "N", "N", "N", "N", "Bi", "Bi", "Bi", "Bi", "Bi", "Bi", "Bi", "Bi", "Bi"], "cartesian_positions_angstrom": [[-0.897, 2.737, -12.7], [-4.457, 3.145, -11.677], [-4.816, 6.111, -11.11], [-1.277, 4.463, -8.298], [-1.278, 0.856, -8.299], [-3.827, 4.461, -8.287], [-6.381, 4.464, -8.288], [0.001, 0.169, -8.123], [-5.108, 3.796, -8.081], [-2.55, 3.796, -8.081], [0.003, 3.803, -8.086], [-1.274, 1.815, -7.081], [-3.832, 1.819, -7.079], [-5.108, 6.308, -7.056], [1.28, 1.816, -7.077], [-3.833, 5.432, -7.072], [0.002, 2.696, -7.057], [-2.552, 2.694, -7.053], [-5.11, 2.694, -7.051], [-1.278, 0.908, -5.745], [-1.278, 4.521, -5.746], [-6.385, 4.519, -5.742], [-3.832, 4.52, -5.741], [-0.0, 0.009, -5.739], [0.0, 3.62, -5.733], [-2.555, 3.621, -5.732], [-5.109, 3.621, -5.73], [-0.001, 2.709, -4.472], [-3.832, 1.805, -4.474], [-1.278, 1.805, -4.474], [-2.555, 2.71, -4.473], [1.277, 1.806, -4.474], [-5.11, 6.322, -4.474], [-3.832, 5.42, -4.472], [-5.109, 2.709, -4.471], [-3.832, 4.517, -3.194], [-1.278, 4.517, -3.194], [-6.387, 4.517, -3.194], [-1.278, 0.903, -3.194], [-5.11, 3.613, -3.194], [-2.555, 3.613, -3.194], [-7.665, 3.613, -3.194], [0.0, 3.613, -3.194], [-5.11, 2.71, -1.916], [-2.555, 2.71, -1.916], [-5.11, 6.323, -1.916], [0.0, 2.71, -1.916], [-3.832, 5.42, -1.916], [-3.832, 1.807, -1.916], [-6.387, 5.42, -1.916], [-1.278, 1.807, -1.916], [-3.832, 4.517, -0.639], [-1.278, 4.517, -0.639], [-6.387, 4.517, -0.639], [-1.278, 0.903, -0.639], [-5.11, 3.613, -0.639], [-2.555, 3.613, -0.639], [-7.665, 3.613, -0.639], [0.0, 3.613, -0.639], [-5.11, 2.71, 0.639], [-2.555, 2.71, 0.639], [-5.11, 6.323, 0.639], [0.0, 2.71, 0.639], [-3.832, 5.42, 0.639], [-1.278, 5.42, 0.639], [-6.387, 5.42, 0.639], [-1.278, 1.807, 0.639], [-3.832, 4.517, 1.916], [-1.278, 4.517, 1.916], [-6.387, 4.517, 1.916], [-1.278, 0.903, 1.916], [-5.11, 3.613, 1.916], [-2.555, 3.613, 1.916], [-7.665, 3.613, 1.916], [0.0, 3.613, 1.916], [-5.11, 2.71, 3.194], [-2.555, 2.71, 3.194], [-5.11, 6.323, 3.194], [0.0, 2.71, 3.194], [-3.832, 5.42, 3.194], [-1.278, 5.42, 3.194], [-6.387, 5.42, 3.194], [-1.278, 1.807, 3.194], [-3.833, 4.516, 4.468], [-6.386, 4.516, 4.468], [-1.277, 0.902, 4.468], [-1.276, 4.515, 4.468], [0.001, 3.612, 4.469], [-2.556, 3.613, 4.469], [0.001, 0.0, 4.469], [-5.109, 3.614, 4.469], [-5.11, 6.318, 5.748], [-2.553, 2.704, 5.746], [-3.831, 5.415, 5.749], [0.002, 2.705, 5.747], [1.279, 1.8, 5.75], [-5.109, 2.706, 5.747], [-1.275, 1.801, 5.749], [-3.832, 1.802, 5.75], [-2.554, 3.616, 7.006], [-5.107, 3.616, 7.012], [0.001, 3.616, 7.006], [0.003, 0.002, 7.01], [-3.83, 4.516, 7.018], [-6.385, 4.514, 7.02], [-1.277, 4.514, 7.019], [-1.276, 0.9, 7.019], [0.004, 2.686, 8.328], [-5.107, 2.687, 8.329], [-5.108, 6.3, 8.332], [-3.829, 5.424, 8.353], [-2.554, 2.686, 8.328], [1.281, 1.808, 8.354], [-1.275, 1.809, 8.354], [-3.832, 1.81, 8.353], [0.004, 3.789, 9.357], [-2.552, 3.79, 9.355], [0.002, 0.177, 9.364], [-5.107, 3.777, 9.386], [-3.826, 4.457, 9.564], [-1.276, 0.841, 9.573], [-6.387, 4.457, 9.572], [-1.273, 4.45, 9.567], [-5.136, 2.646, 12.487], [-5.451, 5.586, 13.197], [-1.324, 2.301, 14.021], [-1.488, 5.157, 15.091], [-4.97, 5.47, 16.18], [-0.24, 1.245, 16.672], [-0.977, 4.192, 18.644], [-3.877, 3.56, 19.274], [-7.369, 3.815, 20.154]]}}, {"contact_face": "(11-23)", "contact_strains_percent": [5.0, -5.0], "area_angstrom2": 36.9, "formula": "B60Bi12N60", "electron_barrier_eV": 2.21, "hole_barrier_eV": 3.58, "interface_energy_J_per_m2": 3.32, "rough_electron_barriers_at_the_semiconductors_upper_and_lower_faces_from_the_field_in_its_middle_eV": [2.26, 2.15], "k_mesh": [6, 4, 1], "largest_force_eV_per_angstrom": 0.098, "relaxation_settled": true, "thickest_mixed_layer_angstrom": 0.0, "contact_atoms": 12, "contact_atoms_over_3.6_angstrom_from_the_semiconductors": 10, "structure_from_the_learned_potential": {"lattice_angstrom": [[-5.11, 0.0, 0.0], [-2.555, -7.227, 0.0], [2.088, 0.071, 33.927]], "species": ["Bi", "Bi", "Bi", "N", "N", "N", "N", "B", "B", "B", "B", "B", "B", "B", "N", "B", "N", "N", "N", "N", "N", "N", "N", "B", "B", "B", "B", "B", "N", "N", "B", "N", "B", "N", "B", "N", "N", "N", "N", "B", "B", "B", "B", "N", "N", "N", "N", "B", "B", "B", "B", "N", "N", "N", "N", "B", "B", "B", "B", "N", "N", "N", "N", "B", "B", "B", "B", "N", "N", "N", "N", "B", "B", "B", "B", "N", "N", "N", "N", "B", "B", "B", "B", "B", "B", "B", "N", "N", "B", "N", "N", "N", "N", "N", "N", "B", "B", "B", "B", "B", "B", "B", "B", "N", "N", "N", "N", "N", "N", "N", "B", "B", "N", "B", "B", "B", "B", "B", "B", "N", "N", "N", "N", "Bi", "Bi", "Bi", "Bi", "Bi", "Bi", "Bi", "Bi", "Bi"], "cartesian_positions_angstrom": [[-3.276, -0.966, -12.813], [-5.539, -3.249, -11.822], [-3.132, -4.954, -11.01], [-3.834, -6.406, -8.308], [-1.276, -2.778, -8.301], [-3.832, -2.777, -8.301], [-6.393, -6.4, -8.31], [-2.553, -3.442, -8.084], [-5.11, -3.437, -8.07], [-5.118, -7.057, -8.072], [-2.555, -7.063, -8.068], [-1.278, -1.818, -7.056], [-6.388, -5.429, -7.058], [-3.832, -1.819, -7.056], [-2.556, -4.55, -7.058], [-3.833, -5.43, -7.057], [-2.557, -0.938, -7.053], [-5.11, -4.553, -7.058], [-5.11, -0.939, -7.05], [-6.388, -6.331, -5.747], [-3.832, -2.718, -5.745], [-1.278, -2.719, -5.746], [-3.834, -6.33, -5.745], [-5.11, -7.23, -5.72], [-5.109, -3.617, -5.721], [-2.554, -3.617, -5.723], [-2.555, -7.229, -5.719], [-6.387, -5.425, -4.464], [-2.557, -0.909, -4.473], [-5.112, -0.909, -4.472], [-1.278, -1.812, -4.465], [-5.11, -4.524, -4.472], [-3.833, -1.812, -4.464], [-2.555, -4.523, -4.473], [-3.831, -5.424, -4.464], [-6.387, -6.323, -3.194], [-3.832, -6.323, -3.194], [-3.832, -2.71, -3.194], [-1.278, -2.71, -3.194], [-5.11, -3.613, -3.194], [-2.555, -3.613, -3.194], [-2.555, 0.0, -3.194], [0.0, 0.0, -3.194], [-5.11, -4.517, -1.916], [-2.555, -4.517, -1.916], [-2.555, -0.903, -1.916], [-5.11, -0.903, -1.916], [-3.832, -1.807, -1.916], [-1.278, -1.807, -1.916], [-3.832, -5.42, -1.916], [-6.387, -5.42, -1.916], [-3.832, -2.71, -0.639], [-1.278, -2.71, -0.639], [-3.832, -6.323, -0.639], [-6.387, -6.323, -0.639], [-2.555, 0.0, -0.639], [0.0, 0.0, -0.639], [-2.555, -3.613, -0.639], [-5.11, -3.613, -0.639], [-2.555, -0.903, 0.639], [-5.11, -0.903, 0.639], [-2.555, -4.517, 0.639], [-5.11, -4.517, 0.639], [-3.832, -5.42, 0.639], [-6.387, -5.42, 0.639], [-1.278, -1.807, 0.639], [-3.832, -1.807, 0.639], [-3.832, -6.323, 1.916], [-6.387, -6.323, 1.916], [-1.278, -2.71, 1.916], [-3.832, -2.71, 1.916], [-2.555, -3.613, 1.916], [-5.11, -3.613, 1.916], [0.0, 0.0, 1.916], [-2.555, 0.0, 1.916], [-2.555, -4.517, 3.194], [-5.11, -4.517, 3.194], [-5.11, -0.903, 3.194], [-2.555, -0.903, 3.194], [-1.278, -1.807, 3.194], [-3.832, -1.807, 3.194], [-6.387, -5.42, 3.194], [-3.832, -5.42, 3.194], [-5.106, -7.227, 4.461], [-2.551, -7.228, 4.462], [-5.106, -3.615, 4.462], [-1.275, -2.714, 4.466], [-6.385, -6.326, 4.467], [-2.551, -3.615, 4.462], [-3.829, -6.326, 4.467], [-3.83, -2.714, 4.466], [-2.553, -0.91, 5.742], [-5.108, -0.913, 5.742], [-5.108, -4.524, 5.744], [-2.553, -4.524, 5.743], [-6.384, -5.424, 5.738], [-3.83, -5.425, 5.739], [-1.276, -1.813, 5.738], [-3.828, -1.813, 5.738], [-5.109, -7.231, 6.992], [-2.554, -7.231, 6.99], [-5.109, -3.616, 6.994], [-2.556, -3.618, 6.995], [-3.832, -6.332, 7.017], [-6.387, -6.331, 7.016], [-1.279, -2.72, 7.016], [-3.833, -2.718, 7.018], [-5.11, -0.936, 8.321], [-2.554, -0.938, 8.324], [-5.11, -4.551, 8.33], [-6.387, -5.428, 8.328], [-3.831, -5.427, 8.33], [-2.554, -4.55, 8.326], [-1.276, -1.816, 8.329], [-3.832, -1.815, 8.333], [-2.559, -7.058, 9.334], [-5.107, -3.434, 9.341], [-5.109, -7.059, 9.341], [-2.553, -3.442, 9.351], [-1.274, -2.774, 9.565], [-3.833, -6.398, 9.573], [-6.39, -6.403, 9.574], [-3.83, -2.778, 9.57], [-1.876, -4.911, 12.332], [-4.552, -6.594, 13.113], [-4.305, -1.706, 14.152], [-1.986, -3.451, 14.995], [-4.187, -5.686, 16.024], [-4.4, -0.258, 16.789], [-1.076, -2.325, 18.461], [-3.848, -4.141, 19.212], [-6.038, -6.349, 20.276]]}, "structure_relaxed_in_r2scan": {"lattice_angstrom": [[-5.11, 0.0, 0.0], [-2.555, -7.227, 0.0], [1.922, -0.176, 34.017]], "species": ["Bi", "Bi", "Bi", "N", "N", "N", "N", "B", "B", "B", "B", "B", "B", "B", "N", "B", "N", "N", "N", "N", "N", "N", "N", "B", "B", "B", "B", "B", "N", "N", "B", "N", "B", "N", "B", "N", "N", "N", "N", "B", "B", "B", "B", "N", "N", "N", "N", "B", "B", "B", "B", "N", "N", "N", "N", "B", "B", "B", "B", "N", "N", "N", "N", "B", "B", "B", "B", "N", "N", "N", "N", "B", "B", "B", "B", "N", "N", "N", "N", "B", "B", "B", "B", "B", "B", "B", "N", "N", "B", "N", "N", "N", "N", "N", "N", "B", "B", "B", "B", "B", "B", "B", "B", "N", "N", "N", "N", "N", "N", "N", "B", "B", "N", "B", "B", "B", "B", "B", "B", "N", "N", "N", "N", "Bi", "Bi", "Bi", "Bi", "Bi", "Bi", "Bi", "Bi", "Bi"], "cartesian_positions_angstrom": [[-3.178, -0.748, -12.845], [-5.349, -3.029, -11.919], [-2.966, -4.766, -11.143], [-3.835, -6.391, -8.288], [-1.28, -2.763, -8.295], [-3.838, -2.76, -8.292], [-6.39, -6.389, -8.296], [-2.559, -3.442, -8.115], [-5.114, -3.426, -8.089], [-5.113, -7.051, -8.078], [-2.556, -7.053, -8.075], [-1.28, -1.803, -7.075], [-6.389, -5.412, -7.079], [-3.834, -1.802, -7.073], [-2.556, -4.536, -7.059], [-3.833, -5.413, -7.077], [-2.556, -0.924, -7.048], [-5.111, -4.535, -7.058], [-5.112, -0.923, -7.047], [-6.389, -6.324, -5.743], [-3.832, -2.712, -5.742], [-1.278, -2.712, -5.743], [-3.832, -6.324, -5.742], [-5.111, -7.221, -5.73], [-5.11, -3.609, -5.732], [-2.555, -3.61, -5.736], [-2.555, -7.223, -5.729], [-6.388, -5.423, -4.473], [-2.555, -0.907, -4.472], [-5.11, -0.907, -4.471], [-1.278, -1.81, -4.472], [-5.11, -4.52, -4.473], [-3.832, -1.811, -4.472], [-2.555, -4.52, -4.473], [-3.833, -5.424, -4.473], [-6.387, -6.323, -3.194], [-3.832, -6.323, -3.194], [-3.832, -2.71, -3.194], [-1.278, -2.71, -3.194], [-5.11, -3.613, -3.194], [-2.555, -3.613, -3.194], [-2.555, 0.0, -3.194], [0.0, 0.0, -3.194], [-5.11, -4.517, -1.916], [-2.555, -4.517, -1.916], [-2.555, -0.903, -1.916], [-5.11, -0.903, -1.916], [-3.832, -1.807, -1.916], [-1.278, -1.807, -1.916], [-3.832, -5.42, -1.916], [-6.387, -5.42, -1.916], [-3.832, -2.71, -0.639], [-1.278, -2.71, -0.639], [-3.832, -6.323, -0.639], [-6.387, -6.323, -0.639], [-2.555, 0.0, -0.639], [0.0, 0.0, -0.639], [-2.555, -3.613, -0.639], [-5.11, -3.613, -0.639], [-2.555, -0.903, 0.639], [-5.11, -0.903, 0.639], [-2.555, -4.517, 0.639], [-5.11, -4.517, 0.639], [-3.832, -5.42, 0.639], [-6.387, -5.42, 0.639], [-1.278, -1.807, 0.639], [-3.832, -1.807, 0.639], [-3.832, -6.323, 1.916], [-6.387, -6.323, 1.916], [-1.278, -2.71, 1.916], [-3.832, -2.71, 1.916], [-2.555, -3.613, 1.916], [-5.11, -3.613, 1.916], [0.0, 0.0, 1.916], [-2.555, 0.0, 1.916], [-2.555, -4.517, 3.194], [-5.11, -4.517, 3.194], [-5.11, -0.903, 3.194], [-2.555, -0.903, 3.194], [-1.278, -1.807, 3.194], [-3.832, -1.807, 3.194], [-6.387, -5.42, 3.194], [-3.832, -5.42, 3.194], [-5.107, -7.225, 4.468], [-2.553, -7.225, 4.468], [-5.107, -3.612, 4.469], [-1.275, -2.711, 4.467], [-6.385, -6.323, 4.468], [-2.552, -3.613, 4.47], [-3.83, -6.322, 4.469], [-3.829, -2.711, 4.467], [-2.551, -0.904, 5.746], [-5.106, -0.904, 5.745], [-5.107, -4.517, 5.749], [-2.55, -4.518, 5.75], [-6.384, -5.42, 5.747], [-3.829, -5.42, 5.748], [-1.274, -1.809, 5.746], [-3.828, -1.809, 5.746], [-5.106, -7.216, 7.004], [-2.551, -7.216, 7.003], [-5.105, -3.604, 7.008], [-2.55, -3.604, 7.012], [-3.829, -6.316, 7.019], [-6.383, -6.316, 7.018], [-1.272, -2.706, 7.015], [-3.828, -2.706, 7.019], [-5.104, -0.916, 8.319], [-2.548, -0.917, 8.32], [-5.104, -4.528, 8.334], [-6.382, -5.406, 8.355], [-3.826, -5.404, 8.355], [-2.549, -4.528, 8.336], [-1.271, -1.794, 8.346], [-3.826, -1.795, 8.353], [-2.551, -7.047, 9.349], [-5.103, -3.415, 9.365], [-5.103, -7.049, 9.354], [-2.544, -3.43, 9.392], [-1.266, -2.744, 9.561], [-3.826, -6.381, 9.566], [-6.382, -6.387, 9.566], [-3.826, -2.754, 9.577], [-2.019, -4.779, 12.457], [-4.729, -6.546, 13.143], [-4.339, -1.606, 14.153], [-2.118, -3.387, 15.08], [-4.215, -5.642, 16.024], [-4.453, -0.217, 16.79], [-1.137, -2.282, 18.526], [-3.927, -4.121, 19.22], [-6.023, -6.345, 20.268]]}}], "notes_on_the_results": {"notes": ["in cell 1 the thin contact has sheared, changed its structure or lost its order, as most atoms in its middle have left its crystal's sites, and the interface energy includes what that gained"]}, "run_times": ["structure search with the learned potential PET-MAD, 2 runs (132 atoms): 585 to 990 s each on 16 vCPUs (AMD EPYC).", "r²SCAN relaxation in our DFT code, 2 runs (132 atoms): 131 to 200 s each on 16 vCPUs (AMD EPYC).", "r²SCAN single point in our DFT code (132 atoms): 268 s on 16 vCPUs (AMD EPYC).", "r²SCAN single point in our DFT code (132 atoms): 81 s on 16 vCPUs (Intel Xeon)."]}